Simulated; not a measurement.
{"formula": "HfSnO3", "space_group": "R-3", "property": "electric field gradients and quadrupole couplings", "method": {"name": "r²SCAN+rVV10", "program": "dft", "known_error": "In our tests on 74 crystals, 83 quadrupole couplings of various elements lay typically 10% from the measured ones, and within 25% four times in five, though small ones can be far off."}, "notes": ["The gradients are for atoms at rest. Vzz is the tensor's principal value of largest size. A coupling is the size of eQVzz/h, for the isotope's tabulated quadrupole moment Q (Stone, IAEA, INDC(NDS)-0833, 2021).", "Spin–orbit coupling is left out, which can move the gradients at and beside Hf and Sn. In our tests it moved some heavy elements' by next to nothing, and Bi's in Bi₂Se₃ by over half.", "The remaining notes are on the crystal's structure and ground state.", "The gap in r²SCAN+rVV10 is typically 20 to 30% too narrow, by our tests."], "caution": "The crystal's structure or ground state is in some doubt; see the notes after the results.", "values": {"sites": {"Hf": {"Vzz_1e21_V_per_m2": 13.9, "asymmetry": 0.0, "isotope": "177Hf", "quadrupole_coupling_size_MHz": 1134, "highest_NQR_line_MHz": 243}, "Sn": {"Vzz_1e21_V_per_m2": -19.0, "asymmetry": 0.0}, "O": {"Vzz_1e21_V_per_m2": 5.01, "asymmetry": 0.27, "Vzz_axis": "towards a neighbouring Sn", "isotope": "17O", "quadrupole_coupling_size_MHz": 3.1, "highest_NQR_line_MHz": 0.917}}}, "structure": {"cell": {"a": 5.376, "c": 20.384}, "sites": [["Hf", "6c", 0, 0, 0.1674], ["Sn", "6c", 0, 0, 0.3921], ["O", "18f", 0.0014, 0.3442, 0.5539]], "relaxed_in": "r²SCAN+rVV10", "starting_structure": "a calculated one from the Materials Project"}, "ground_state": {"method": "r²SCAN+rVV10", "program": "dft", "energy_above_hull_meV_per_atom": 149, "magnetic_order": "none"}, "notes_on_the_results": {"notes": ["By Löwdin's projections, O's p orbital along the axis of Vzz holds 1.58 electrons, and the two across it 1.72 each on average. These counts move charge from anions to cations, so they compare only between sites with like neighbours, and to about 0.03 electron. In our tests an imbalance of under 0.2 electron followed the gradient poorly.", "The remaining notes are on the crystal's structure and ground state.", "Learned potentials relaxed some other structures of this formula and put them higher, and DFT didn't calculate them, so one may still be lower."]}, "run_times": {"this_property": ["r²SCAN+rVV10 single point with electric field gradients (10 atoms, 245 k-points): 21 s on 4 vCPUs (AMD EPYC).", "r²SCAN+rVV10 single point (10 atoms, 245 k-points): 21 s on 4 vCPUs (AMD EPYC).", "Together these used 2.8 vCPU-minutes."]}}